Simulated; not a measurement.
{"formula": "Cu4TiSe4", "space_group": "I-42m", "property": "lattice thermal conductivity", "of": {"temperature_K": 600}, "method": {"name": "the phonons' Boltzmann equation with three-phonon, four-phonon and isotope scattering, and wave-like tunnelling between branches, on forces from r²SCAN", "program": "The DFT code, phono3py 4.13 and FourPhonon 1.3, with our own scripts for the force constants", "known_error": "In our tests near 300 K, some in PBEsol, crystals that were too anharmonic for this method or had imaginary modes came out at 0.3 to 4 times the measured value."}, "notes": ["The crystal is taken as perfectly ordered, and any mixing of its elements on one kind of site, as in a solid solution, would usually lower the conductivity, and greatly if their masses differ widely.", "An element's sites are numbered in the order in which the structure lists them.", "Wavevectors q are in the reciprocal axes of the conventional cell.", "The remaining notes are on the crystal's structure and ground state.", "r²SCAN puts Cu's and Ag's filled d levels too high, so such a compound's gap is typically 0.6 to 1.1 eV too narrow, and can close."], "caution": "Some of these results are doubtful; see the notes after them.", "values": {"conductivity_W_per_m_K": null}, "structure": {"cell": {"a": 5.627, "c": 11.209}, "sites": [["Cu", "4c", 0, 0.5, 0], ["Cu", "4e", 0, 0, 0.2472], ["Ti", "2a", 0, 0, 0], ["Se", "8i", 0.2506, 0.2506, 0.375]], "relaxed_in": "r²SCAN", "starting_structure": "a calculated one, made by putting other elements into a structure from the Materials Project or the Crystallography Open Database and relaxing it with the learned potential PET-OMat"}, "ground_state": {"method": "r²SCAN", "program": "dft", "energy_above_hull_meV_per_atom": 0, "magnetic_order": "none"}, "notes_on_the_results": {"notes": ["The conductivity isn't settled, since in displacements as large as thermal motion's at 600 K the cubic forces are 30.0% of the harmonic ones, and we trust force constants of the lattice at rest only up to 30%. The fitted force constants give no imaginary phonon.", "Its phonons' widths are on average 8.3% of their frequencies, where we trust this perturbation theory only up to 8%. Without four-phonon scattering, whose calculated rates are unsure once they are so high, the mean width would be 4.8%. The solution itself came to 1.56 W/(m K), as a mean over directions. That and the figures below may be far off, and count as no values. In our tests, crystals that were too anharmonic mostly came out at 0.4 to 0.9 times their measured conductivities, but CuI at 4 times. The force constants were fitted to the forces in 132 randomly displaced supercells, with Born charges found by perturbation theory with r²SCAN.", "By direction, the solution came to 1.62 W/(m K) in the plane of a and b, and 1.44 along c.", "The heat capacity is 2.07 MJ/(m³ K). In displacements as large as classical thermal motion's, the cubic forces are 30% of the harmonic ones. The strongest bonds set that figure, which says little of a loosely held atom. Over all the modes, most of which carry little heat, the phonons' widths are on average 8.3% of their frequencies, and would be 4.8% without four-phonon scattering. Four-phonon collisions make 21% of the scattering of those that carry the heat.", "Half of the heat is carried by phonons below 28 cm⁻¹, and nine tenths below 56, in a spectrum that reaches 340 and whose widest gap runs from 244 to 331. Half is carried by free paths of over 48 nm, in modes that hold 0.24% of the heat capacity. Half is carried by phonons that are faster than 2.2 km/s, and half by those that live longer than 20 ps. These medians follow whichever modes still carry the heat, so more scattering can raise them.", "By frequency, 31% of the heat is carried below 20 cm⁻¹, and from there, in steps of 10 cm⁻¹, the shares are 24, 19, 11, 8, 2 and 2%, with 3% above 80. By branch, counted from the lowest at each wavevector, the first 6 carry 38, 37, 18, 2, 1 and 2%, and the other 21 together 2%.", "These are the 8 modes with the largest shares of the heat on this mesh of 1,210 wavevectors, each with its number of equivalent wavevectors, its frequency, speed and lifetime, and their joint share: branch 1 at q = (1/11, 0, 0), ×4, 13 cm⁻¹, 2.4 km/s, 160 ps, 8.8%; branch 3 at q = (1/11, 0, 0), ×4, 23 cm⁻¹, 4.2 km/s, 29 ps, 4.8%; branch 2 at q = (0, 0, 1/5), ×2, 14 cm⁻¹, 2.4 km/s, 150 ps, 4.5%; branch 1 at q = (0, 0, 1/5), ×2, 14 cm⁻¹, 2.4 km/s, 150 ps, 4.5%; branch 2 at q = (1/11, 0, 1/5), ×8, 20 cm⁻¹, 2.5 km/s, 38 ps, 4.1%; branch 1 at q = (1/11, 0, 1/5), ×8, 16 cm⁻¹, 2.0 km/s, 57 ps, 3.9%; branch 2 at q = (1/11, 0, 0), ×4, 14 cm⁻¹, 2.6 km/s, 53 ps, 3.5%; branch 2 at q = (1/11, 1/11, 1/5), ×8, 22 cm⁻¹, 2.1 km/s, 45 ps, 3.1%. The modes nearest Γ also stand for the longer waves that the mesh misses, so their shares, and those of the lowest frequencies, depend on the mesh. The four-phonon rates are sampled at random, so the lifetime and share of a mode that is scattered mostly that way can be far off.", "It would be 24% higher without four-phonon scattering, the same with one isotope of each element, and the same by relaxation times, which treat every collision as resisting the flow. Tunnelling between modes gives 10% of it, or 0.15 W/(m K), which is left out of the shares of the heat above. Our own correction for the longest sound waves, which phono3py's mesh samples poorly, gives 18% of the conductivity. In grains of 100 nm, whose walls scatter every phonon, it is 0.98 W/(m K), or 63% as much. That includes 0.15 W/(m K) of tunnelling, which was calculated again with the walls' scattering added to the modes' widths. Of the heat in those grains, tunnelling aside, half is carried below 36 cm⁻¹ and nine tenths below 67, and the lowest three branches carry 89%. With tunnelling, the conductivity within such a grain is 1.04 W/(m K) along a, 1.04 along b and 0.85 along c. Tunnelling isn't calculated again for the mean values without four-phonon scattering and with one isotope of each element, but is held at 0.15 W/(m K).", "By the fitted force constants, the lowest optical mode at Γ is 68 cm⁻¹, moving the atoms mostly perpendicular to c, with 57% of its kinetic energy on Cu (30% on Cu2 and 27% on Cu1) and 43% on Se; and the lowest mode of the waves that double the cell, at q = (1/2, 1/2, 0), is 44 cm⁻¹, moving the atoms mostly perpendicular to c, with 50% of its kinetic energy on Cu (50% on Cu1) and 50% on Se. A mode can be low because its atoms are heavy, so these shares needn't show which atom is held most loosely.", "At 600 K its phonons are strongly damped. Heat then also shifts their frequencies, which is left out, and can change the value by a third or more.", "A separate calculation of its harmonic spectrum, by frozen waves, found no imaginary mode at its own wavevectors."]}, "run_times": {"this_property": ["Drawing of randomly displaced supercells: 2 s on 4 vCPUs (AMD EPYC).", "r²SCAN single point, 78 runs: from 12 s (36 atoms, 12 k-points) to 25 s (27 atoms, 32 k-points) on 16 vCPUs (AMD EPYC), summing to 21 min.", "r²SCAN single point, 58 runs: from 20 s (27 atoms, 9 k-points) to 44 s (45 atoms, 6 k-points) on 4 vCPUs (AMD EPYC), summing to 32 min.", "r²SCAN DFPT permittivity and Born charges with their ground state (9 atoms, 75 k-points, further k-points of its own for the field's response): 34 s on 4 vCPUs (AMD EPYC).", "phono3py and FourPhonon, phonon Boltzmann transport with three-phonon scattering and randomly sampled four-phonon processes, after a fit of force constants to given forces (9 atoms, 1,210 three-phonon q-points): 4.1 min on 16 vCPUs (AMD EPYC).", "Together these used 8.9 vCPU-hours."]}}